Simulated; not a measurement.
{"formula": "Ca2GaAlO5", "space_group": "Ima2", "property": "refractive index and optical absorption", "method": {"name": "r²SCAN by independent particles, moved to HSE06's gap, without excitons, local fields, phonons or spin–orbit coupling", "program": "dft", "known_error": "In our tests on 54 crystals with direct gaps over 1.2 eV, it missed the refractive index measured below the gap by 3% on average, while Abbe numbers were about a quarter too high, and absorption near the edge was often only half the measured."}, "notes": ["The remaining notes are on the crystal's structure and ground state.", "The gap in r²SCAN is typically 20 to 30% too narrow, by our tests."], "structure": {"cell": {"a": 14.725, "b": 5.388, "c": 5.236}, "sites": [["Ca", "8c", 0.1056, 0.0222, 0], ["Ga", "4b", 0.25, 0.5685, 0.0443], ["Al", "4a", 0, 0, 0.4926], ["O", "4b", 0.25, 0.6117, 0.4026], ["O", "8c", 0.0095, 0.7475, 0.2435], ["O", "8c", 0.1375, 0.0549, 0.4733]], "relaxed_in": "r²SCAN", "starting_structure": "a calculated one from the Open Quantum Materials Database"}, "values": {"refractive_index_at_long_wavelengths": 1.8, "electronic_permittivity": 3.24, "refractive_index_at_589_nm": 1.82, "refractive_index_at_589_nm_by_polarisation": {"along a": 1.86, "along b": 1.81, "along c": 1.81}, "birefringence_at_long_wavelengths": 0.05, "birefringence_at_589_nm": 0.053, "abbe_number": 49, "onset_of_direct_absorption_at_1_per_μm_eV": 5.21, "onset_above_band_gap_eV": 0.73, "onset_of_direct_absorption_at_10_per_μm_eV": 5.94, "direct_absorption_at_589_nm_per_μm": 0, "efficiency_of_an_ideal_solar_cell_0.5_μm_thick_by_direct_absorption_percent": 0.0}, "ground_state": {"method": "r²SCAN", "program": "dft", "energy_above_hull_meV_per_atom": 0, "magnetic_order": "none"}, "notes_on_the_results": {"notes": ["Every transition is moved up by 1.04 eV, which makes the least direct gap 4.48 eV, as in HSE06. That is also its band gap.", "The transition across r²SCAN's least direct gap, at Γ, is forbidden or nearly so: its Kane energy 2|p|²/m is under 0.01 eV. The first transition at that point whose mean Kane energy is 1 eV or more lies 0.55 eV higher.", "Direct absorption that is under 1 per μm, but can still matter in a thick piece, begins at the least direct gap of 4.48 eV.", "Some polarisation reaches 1 per μm at 5.05 eV, and at 5.46 eV all of them do, a spread of 0.40 eV. By axis, it is first reached at 5.46 eV along a, 5.32 eV along b and 5.05 eV along c.", "Up to 11 eV, the mean ε₂, smoothed, has a peak of 4.6 at 9.8 eV.", "The onsets share the error of HSE06's gap. In our tests on crystals other than halides to which it gave 4 to 6 eV, HSE06 missed 14 measured band gaps by 0.4 eV on average, nearly always too narrow, and 28 edges of absorption by as much, either way."]}, "run_times": {"this_property": ["HSE06 single point with band energies (18 atoms, 32 k-points, bands at 2 k-points): 24 s on 16 vCPUs (AMD EPYC).", "r²SCAN single point with independent-particle optics, 2 runs (18 atoms, 120 k-points): 28 s (1 k-point for the optics, 47 empty bands) and 14 min (69 empty bands) on 4 vCPUs (AMD EPYC).", "Together these used 63 vCPU-minutes."]}}